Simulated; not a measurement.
{"formula": "DyCo(CN)6", "space_group": "P6_3/mmc", "property": "band gap", "method": {"name": "HSE06, without phonons or spin–orbit coupling", "program": "our DFT code", "known_error": "In our tests on eight compounds of Cr, Fe, Co or Ni without moments, HSE06's gap was always wider than the measured one, by 0.5 to 2.3 eV, about as much as it lay above plain r²SCAN's."}, "notes": ["If this gap lies between the filled and the empty d levels of Co, HSE06 may overstate it, since in pyrite it sets such levels over 1 eV farther apart than GW does (Zhang and Jiang, 2021, Front. Chem. 9, 747972).", "Real 4f levels can lie within the gap, and absorb light below it.", "The remaining notes are on the crystal's structure and ground state.", "Dy is calculated as trivalent, with its 4f electrons held in the core, so their moment and levels are left out. Its PAW file is pslibrary's, regenerated with an added f projector that was set by agreement with VASP.", "r²SCAN puts the magnetic metals Cr, Fe and Co too low in energy beside many of their compounds, so this crystal's energy above the hull may be too high."], "values": {"band_gap_eV": 6.11, "gap_type": "indirect", "valence_top_at": "M", "conduction_bottom_at": "Γ", "least_direct_gap_eV": 6.26, "least_direct_gap_at": "Γ"}, "structure": {"cell": {"a": 7.413, "c": 12.983}, "sites": [["Dy", "2c", "1/3", "2/3", 0.25], ["Co", "2a", 0, 0, 0], ["C", "12k", 0.1183, 0.2366, 0.0834], ["N", "12k", 0.191, 0.382, 0.1362]], "relaxed_in": "r²SCAN", "starting_structure": "a measured one from the Crystallography Open Database"}, "ground_state": {"method": "r²SCAN", "program": "our DFT code", "energy_above_hull_meV_per_atom": 237, "band_gap_eV": 4.74, "magnetic_order_without_4f_moments": "none"}, "run_times": {"this_property": ["Our DFT code, HSE06 single point with band energies (28 atoms, 18 k-points, bands at 2 k-points): 2.4 min on 16 vCPUs (AMD EPYC)."]}}